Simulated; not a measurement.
{"formula": "Sc3Ni8Ga4", "space_group": "Fm-3m", "property": "electric field gradients and quadrupole couplings", "method": {"name": "r²SCAN", "program": "our DFT code", "known_error": "In our tests on 74 crystals, 83 quadrupole couplings of various elements lay typically 10% from the measured ones, and within 25% four times in five, though small ones can be far off."}, "notes": ["The gradients are for atoms at rest. Vzz is the tensor's principal value of largest size. A coupling is the size of eQVzz/h, for the isotope's tabulated quadrupole moment Q (Stone, IAEA, INDC(NDS)-0833, 2021). A site's number counts its element's sites in the structure's order."], "caution": "Some of these results are doubtful; see the notes after them.", "structure": {"cell": {"a": 11.706}, "sites": [["Sc", "24e", 0.229, 0, 0], ["Ni", "32f", 0.1718, 0.1718, 0.1718], ["Ni", "32f", 0.3776, 0.3776, 0.3776], ["Ga", "4a", 0, 0, 0], ["Ga", "4b", 0.5, 0.5, 0.5], ["Ga", "24d", 0, 0.25, 0.25]], "relaxed_in": "r²SCAN", "starting_structure": "a calculated one from the Alexandria database"}, "values": {"sites": {"Sc": {"Vzz_1e21_V_per_m2": 0.05, "asymmetry": 0.0, "isotope": "45Sc", "quadrupole_coupling_size_MHz": 0.262, "highest_NQR_line_MHz": 0.056}, "Ni1": {"Vzz_1e21_V_per_m2": 1.04, "asymmetry": 0.0, "isotope": "61Ni", "quadrupole_coupling_size_MHz": 4.07, "highest_NQR_line_MHz": 2.03}, "Ni2": {"Vzz_1e21_V_per_m2": -1.22, "asymmetry": 0.0, "isotope": "61Ni", "quadrupole_coupling_size_MHz": 4.77, "highest_NQR_line_MHz": 2.38}, "Ga1": {"Vzz_1e21_V_per_m2": 0.0}, "Ga2": {"Vzz_1e21_V_per_m2": 0.0}, "Ga3": {"Vzz_1e21_V_per_m2": -5.35, "asymmetry": 0.13, "Vzz_axis": "along ⟨100⟩", "isotope": "69Ga", "quadrupole_coupling_size_MHz": 22.1, "highest_NQR_line_MHz": 11.1}}}, "ground_state": {"method": "r²SCAN", "program": "our DFT code", "energy_above_hull_meV_per_atom": 19, "magnetic_order": "none"}, "notes_on_the_results": {"notes": ["By Löwdin's projections, Ga3's p orbital along the axis of Vzz holds 0.98 electrons, and the two across it 0.94 each on average. These counts move charge from anions to cations, so they compare only between sites with like neighbours, and to about 0.03 electron. In our tests an imbalance of under 0.2 electron followed the gradient poorly.", "The gradient at Ni1 and Ni2 is less sure than the known error says. In our repeats of gradients over 0.3 × 10²¹ V/m² that passed our other checks, our DFT code's and VASP's sizes differed by over a quarter at 17 of 48 sites of Ni and 12 of 44 of Ir, against 4% of all others.", "At Sc, Ni1 and Ni2, a coarser mesh of k-points may change the gradient by up to a quarter, or by 0.04 × 10²¹ V/m² where it is small."]}, "run_times": {"this_property": ["Our DFT code, r²SCAN single point with electric field gradients (30 atoms, 7×7×7 k-mesh): 23 s on 16 vCPUs (Intel Xeon).", "Our DFT code, r²SCAN single point with electric field gradients (30 atoms, 5×5×5 k-mesh): 65 s on 4 vCPUs (Intel Xeon).", "Our DFT code, r²SCAN single point (30 atoms, 6×6×6 k-mesh): 41 s on 16 vCPUs (Intel Xeon).", "Together these used 21 vCPU-minutes."]}}